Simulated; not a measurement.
{"formula": "CaB4S7", "space_group": "Pmn2_1", "property": "point defect", "of": {"defect": "interstitial H"}, "method": {"name": "r²SCAN supercell at one k-point, searched from several starting structures in PBEsol, corrected for its size, and set against HSE06's band edges", "program": "VASP 6.6.1, with our DFT code for the band edges and the permittivity, and pydefect 0.10.1 for the correction", "known_error": "Hydrogen's levels were 0.07 eV from measured ones on average in eight semiconductors, though in wide gaps it came out deep where a shallow state is also seen; formation energies were 0.5 eV off for Schottky and Frenkel pairs, nearly all in halides, and a like calculation of neutral oxygen vacancies was 0.8 eV off."}, "notes": ["Charges from +1 to −1 were calculated, in a supercell of 96 atoms whose images lie 10.9 Å apart. There, at one mean-value k-point, away from Γ, VASP relaxed eleven defect structures with PBEsol, and then, with r²SCAN, the best at each charge that the defect held. A relaxation stops, often at its first step in the second functional, once it is predicted to gain under 4 meV more in the first or 8 meV in the second, and that gain is counted. One that runs out of steps may have up to 50 meV left. The size correction (after Kumagai and Oba) uses a static permittivity of 11.1 to 17.9 by axis.", "Only its likeliest places were calculated, so a lower one may have been missed. Only the nearest neighbours are listed, so longer bonds may be left out. HSE06 often makes so wide a gap too narrow, by a few tenths of an eV or, in the widest, by over 2 eV, so levels may lie further from one edge or both than is given, and one just inside the true gap may be missed. The edges' error also passes into the formation energies of charged states, and of those with a shallow or localised carrier.", "The remaining notes are on the crystal's structure and ground state.", "The gap in r²SCAN is typically 20 to 30% too narrow, by our tests."], "caution": "Some of these results are doubtful; see the notes after them.", "values": {"host_band_gap_eV": 3.77, "stable_charges": [1, -1], "transition_levels": [{"charges": "+1/-1", "above_valence_band_eV": 1.81, "below_conduction_band_eV": 1.97}], "formation_energy_with_fermi_level_at_valence_band_top_eV": {"+1": -0.05, "-1": 3.56}, "formation_energy_with_fermi_level_in_mid_gap_eV": 1.67, "growth_for_these_energies": {"favours_the_defect": "most", "chemical_potentials_from_elements_at_0_K_eV": {"H": -0.71}, "in_equilibrium_with": ["H₂ gas at 1000 K and 1 bar"]}}, "structure": {"cell": {"a": 13.165, "b": 5.469, "c": 5.27}, "sites": [["Ca", "2a", 0, 0.1569, 0], ["B", "4b", 0.1228, 0.6694, 0.3721], ["B", "4b", 0.2475, 0.1744, 0.389], ["S", "2a", 0, 0.8238, 0.4878], ["S", "4b", 0.1232, 0.3328, 0.4668], ["S", "4b", 0.1255, 0.7124, 1.0106], ["S", "4b", 0.2402, 0.8385, 0.5111]], "relaxed_in": "r²SCAN", "starting_structure": "a calculated one from the Alexandria database"}, "ground_state": {"method": "r²SCAN", "program": "our DFT code", "energy_above_hull_meV_per_atom": 43, "magnetic_order": "none"}, "notes_on_the_results": {"notes": ["Aligned by the mean electrostatic potential, HSE06's valence-band top lies 0.44 eV below r²SCAN's, and its conduction-band bottom 0.23 eV above r²SCAN's, whose gap is 3.11 eV with the supercell's settings. Unless it is said below, a deep level stays put while those edges move, so its depth changes by that edge's shift.", "The level (+1/−1) takes more than one electron at once (negative U), and there the charge 0 lies 0.97 eV higher with its hole self-trapped (and its self-interaction taken out).", "At a charge of +1, it has 1 S at 1.35 Å. At a charge of −1, it has 1 B at 1.17 Å, and one B atom has moved 0.9 Å towards it.", "These further numbers aren't settled. The distortion that traps the hole costs 0.92 eV, so that its light would peak at 2.02 eV.", "With the Fermi level at the valence-band top, the formation energy is 2.72 eV at a charge of 0. By these runs that charge is never stable.", "H₂ is taken as no richer than at 1000 K and 1 bar, and all else is at 0 K. Steam and hydrogen's other gaseous compounds are counted only as solids at 0 K, so in a crystal that hydrogen reduces easily the true formation energy is higher. With the Fermi level less than 0.05 eV above the valence-band top, or less than 0.21 eV below the conduction-band bottom, its energy is below zero, so it would form until it had pushed the Fermi level back."]}, "run_times": {"this_property": ["Our DFT code, r²SCAN single point (24 atoms, 36 k-points): 22 s on 4 vCPUs (Intel Xeon).", "Our DFT code, HSE06 single point with band energies (24 atoms, 18 k-points, bands at 6 k-points): 99 s on 16 vCPUs (AMD EPYC).", "Our DFT code, r²SCAN single point with band energies (24 atoms, 64 k-points, bands at 4 k-points): 52 s on 4 vCPUs (Intel Xeon).", "Our DFT code, r²SCAN DFPT Γ-point phonons, permittivity and Born charges with their ground state (24 atoms, 36 k-points, further k-points of its own for the field's response): 71 s on 16 vCPUs (AMD EPYC).", "Our DFT code, r²SCAN DFPT Γ-point phonons with their ground state (24 atoms, 100 k-points): 90 s on 16 vCPUs (AMD EPYC).", "pydefect, finite-size charge corrections, 18 runs: 2 to 9 s each on 4 vCPUs (AMD EPYC), summing to 76 s.", "Its runs, timed or not, include those on the perfect crystal, and any on an element, but not those behind its hull of competing phases."]}}